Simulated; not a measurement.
{"formula": "Ca5Zn2Ga", "space_group": "I4/mcm", "property": "orbital make-up of the electronic states", "method": {"name": "r²SCAN, with Löwdin's projections of the states", "program": "our DFT code", "known_error": "In our tests on 61 crystals, our DFT code and VASP agreed within 0.05 eV on a centre and 1 point on a share nine times in ten, but another choice of orbitals often changes a share by 10 to 60% of itself, and typically moves a centre by 0.1 eV, or by 0.3 for an early metal's d and 0.7 for a metal's p."}, "notes": ["Our DFT code projects the states on free atoms' orbitals, made orthogonal by Löwdin's method, and our own script averages over energy, so counts and shares are approximate.", "A shell's centre is the mean energy of the middle 80% of its filled states, over all its element's atoms, and its marks are the means around their 10% and 90% points. Its count includes its share of the bonds, so a formally empty shell has one too.", "In our tests against measurement (in arXiv:1505.05245 and arXiv:2007.11150), r²SCAN put the d states of Zn and Cd 1.6 to 3.2 eV too high.", "Energies are from the Fermi level, and states are counted down to −17 eV. A shell may have gaps between its marks, so its centre is a mean and needn't be a level. Weight in a distant band can pull a mark far out, and the centre too.", "Densities of states are of both spins, and are converged to about 5%, except beside narrow peaks and in dips. Those at the Fermi level are averaged over about 0.1 eV, so beside a steep edge they take in its tail.", "The rest of the states lies in shells that aren't named, such as most elements' outer s, or in no orbital, as between the atoms. Most metals' empty p shells aren't projected on, so their neighbours' counts and shares take in part of that weight.", "The empty d shell of Ca is projected on for the shares, and not for the counts.", "The d shell of Ca is wide enough to take in part of the neighbours' states, so its weight at the Fermi level can be too high."], "caution": "The crystal's structure or ground state is in some doubt; see the notes after the results.", "structure": {"cell": {"a": 7.687, "c": 15.755}, "sites": [["Ca", "4c", 0, 0, 0], ["Ca", "16l", 0.179, 0.679, 0.1489], ["Zn", "8h", 0.3894, 0.8894, 0], ["Ga", "4a", 0, 0, 0.25]], "relaxed_in": "r²SCAN", "starting_structure": "a calculated one from the Alexandria database"}, "values": {"filled_shells": {"Zn 3d": {"electrons_per_atom": 10.0, "centre_eV": -7.34, "lower_mark_eV": -7.7, "upper_mark_eV": -7.1}, "Ga 4s": {"electrons_per_atom": 1.7, "centre_eV": -5.66, "lower_mark_eV": -6.2, "upper_mark_eV": -3.1}, "Ga 4p": {"electrons_per_atom": 3.8, "centre_eV": -1.04, "lower_mark_eV": -2.3, "upper_mark_eV": -0.3}}, "states_at_the_fermi_level_per_eV_per_atom": 0.59, "mean_states_per_eV_per_atom_in_ranges_from_the_fermi_level": {"−1.5 to 0 eV": 0.62, "−0.3 to 0 eV": 0.68, "0 to 0.3 eV": 0.7, "0 to 1.5 eV": 0.8}, "shares_at_the_fermi_level_percent": {"Ca 3d": 54, "Ga 4p": 9, "the rest": 36}, "states_at_the_fermi_level_per_eV_per_atom_of_its_element": {"Ca 3d": 0.51, "Zn 3d": 0.006, "Ga 4s": 0.009, "Ga 4p": 0.44}}, "ground_state": {"method": "r²SCAN", "program": "our DFT code", "energy_above_hull_meV_per_atom": 1, "magnetic_order": "ferromagnetic", "kind_of_order_is_decided_in_this_method": false}, "notes_on_the_results": {"notes": ["Within 1.5 eV of the Fermi level the density of states, per eV and atom and averaged over about 0.1 eV, is highest (1.23) at the upper end of that range. Within 1.5 eV of the Fermi level it is lowest (0.49) at −1.05 eV.", "The remaining notes are on the crystal's structure and ground state.", "The magnetic order is undecided, since no order with opposed spins was tried. DFT often gives a metal weak moments that the real one lacks, so this one's may not be real."]}, "run_times": {"this_property": ["Our DFT code, r²SCAN single point with density of states, 8 runs (16 atoms, 10×10×10 k-mesh for the density of states, spin-polarised): from 82 s (5×5×5 k-mesh) to 3.8 min (8×8×8 k-mesh) on 16 vCPUs (AMD EPYC), summing to 18 min.", "Of these, the runs added for the analysis of the shells (methods run: r²SCAN) used 2.3 vCPU-hours.", "Of these, the runs added for the analysis of the Fermi level (methods run: r²SCAN) used 2.5 vCPU-hours.", "A calculation may also rest on runs that weren't added for it."]}}